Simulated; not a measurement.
{"formula": "Sr2SbI", "space_group": "R-3m", "property": "Bader charges", "method": {"name": "r²SCAN+rVV10, with Bader's analysis of the density", "program": "our DFT code", "known_error": "In our tests on over 100 crystals, our DFT code's and VASP's mean charges of an element differed by 0.01 e in the median, and by about 0.3 e at most, in perchlorates, where our DFT code's match a calculation with all the electrons."}, "notes": ["A Bader charge is not an oxidation state: in a salt it's usually smaller, and in an alloy it also counts how the atoms share the space.", "Our own script averages the atoms' charges, and gives any maximum of the density on a bond between two like atoms of a non-metal or metalloid to those atoms.", "The values leave out spin–orbit coupling.", "The remaining notes are on the crystal's structure and ground state.", "The gap in r²SCAN+rVV10 is typically 20 to 30% too narrow, by our tests.", "With spin–orbit coupling a gap in r²SCAN+rVV10 is usually too narrow, so it needn't be nearer the real one than the gap without."], "structure": {"cell": {"a": 4.83, "c": 23.334}, "sites": [["Sr", "6c", 0, 0, 0.2624], ["Sb", "3a", 0, 0, 0], ["I", "3b", 0, 0, 0.5]], "relaxed_in": "r²SCAN+rVV10", "starting_structure": "a calculated one, made by putting other elements into a structure from the Materials Project or the Crystallography Open Database and relaxing it with the learned potential PET-OMat"}, "values": {"mean_charges_e": {"Sr": 1.44, "Sb": -2.0, "I": -0.88}, "mean_basin_volumes_Å3": {"Sr": 21.9, "Sb": 57.5, "I": 55.9}}, "ground_state": {"method": "r²SCAN+rVV10", "program": "our DFT code", "energy_above_hull_meV_per_atom": 9, "magnetic_order": "none"}, "notes_on_the_results": {"notes": ["The remaining notes are on the crystal's structure and ground state.", "The crystal lies 9 meV per atom above another structure of this formula, one from OQMD in space group C2/c."]}, "run_times": {"this_property": ["Our DFT code, r²SCAN+rVV10 single point with Bader charges (4 atoms, 256 k-points): 11 s on 4 vCPUs (Intel Xeon)."]}}